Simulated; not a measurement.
{"formula": "Sc2Co2In", "space_group": "Immm", "property": "magnetocrystalline anisotropy and orbital moments", "method": {"name": "r²SCAN with spin–orbit coupling, in the projected form, by second variation, summed by tetrahedra", "program": "dft", "known_error": "On 20 ferromagnetic metals in our tests, given their measured structures and orders, it had the measured easy direction for 16 and the anisotropy constant within a factor of two for 10, but another order can reverse its sign. r²SCAN has no unique form for spins that can tilt. On 60 random magnets with small cells, in the DFT code but with smearing, older PAW data and coarser k-meshes, the spin–orbit part in its multicollinear form, which we trust less, differed from the projected form's by a median of 21%, and had the other sign for 6. In the projected form, second variation came within 10% of self-consistent runs for 56 of the 58 of those that had both."}, "notes": ["The anisotropy is for 0 K, and includes the dipolar energy. We haven't tested the orbital moments against measurements.", "The remaining notes are on the crystal's structure and ground state.", "r²SCAN puts the magnetic metals Cr, Fe and Co too low in energy beside many of their compounds, so one that has been made can seem unstable, most of all where that element is among its competing phases.", "r²SCAN can give a metal moments that are too large, or that the real one lacks, and can choose the wrong order."], "caution": "Some of these results are doubtful; see the notes after them.", "values": {"anisotropy_constant_MJ_per_m3": 0.07, "anisotropy_energy_meV_per_magnetic_atom": 0.019, "easy_axis": "b", "hard_axis": "c", "direction_is_clear_of_the_k_point_error": true, "orbital_moments_μB": {"spins along b": {"Sc": 0.002, "Co": 0.057}, "spins along a": {"Sc": -0.008, "Co": 0.047}}}, "structure": {"cell": {"a": 4.279, "b": 5.349, "c": 7.482}, "sites": [["Sc", "4i", 0, 0, 0.2929], ["Co", "4g", 0, 0.2934, 0], ["In", "2b", 0, 0.5, 0.5]], "relaxed_in": "r²SCAN", "starting_structure": "a calculated one from the Alexandria database"}, "ground_state": {"method": "r²SCAN", "program": "dft", "energy_above_hull_meV_per_atom": 106, "magnetic_order": "antiferromagnetic"}, "notes_on_the_results": {"notes": ["In the calculated order, spins are parallel out to 4.28 Å, and opposed in all of the Co–Co pairs at 4.33 Å and in none at 4.82 Å. The real crystal's pattern can be another.", "Spin–orbit coupling is added to the collinear state by second variation. In r²SCAN the spin moments within atomic spheres are Sc ±0.03, Co ±1.04 μB.", "The easiest direction is b. Spins along a cost 0.0188 meV per magnetic atom more, and along c, the hardest, 0.0492. The barrier between the first two is K = 0.070 MJ/m³, to within about 0.013 from the k-points and how they are summed.", "In meV per magnetic atom, the energy along a less that along b is made of +0.0086 from spin–orbit coupling in second variation with smearing, +0.0030 from removing the smearing and +0.0072 from the dipolar fields between the atoms (without a sample's shape). Half the change in each element's spin–orbit energy is Sc +0.0127, Co +0.0483, In −0.0539. That splits what two elements cause together equally between them, and would add up to the first part if second order were exact.", "Orbital moments are means over a site's atoms, projected on orthogonalised (Löwdin) atomic orbitals, in second variation, and positive where parallel to the atom's spin.", "The elements' parts nearly cancel, so second variation may be far off a self-consistent result.", "The dipolar part is summed over the spin density of the run without spin–orbit coupling. It leaves out each atom's field on itself, taking an atom to be all the points that lie nearest to it. With touching spheres as the atoms, it would be +0.0074 meV per magnetic atom, in place of +0.0072.", "In its projected form, r²SCAN sees the spin density only along the direction that is being tested, so a tilt of the spins away from that direction has no exchange field.", "The finest k-mesh has 2,520 points. The directions' energies are summed on it by tetrahedra, which have no smearing but converge more slowly with the k-mesh. The density, the spin and orbital moments and the elements' shares have a Gaussian smearing of 0.1 eV. The PAW data and the cutoff, of 561 eV, are the defaults of the DFT code.", "The remaining notes are on the crystal's structure and ground state.", "Another structure of this formula, one built by analogy with a form of Sc₂Ni₂In, in space group P4/mbm, lies 9 meV per atom below the crystal."]}, "run_times": {"this_property": ["r²SCAN single point (10 atoms, 315 k-points, spin-polarised): 73 s on 4 vCPUs (Intel Xeon).", "NumPy and SciPy, dipolar sum over the spin density: 13 s on 4 vCPUs (Intel Xeon).", "r²SCAN single point with force-theorem magnetic anisotropy, continued from the converged state (10 atoms, 315 k-points, 2,520-point k-mesh for the non-self-consistent bands, spin-polarised): 22 min on 4 vCPUs (Intel Xeon).", "Together these used 93 vCPU-minutes."]}}